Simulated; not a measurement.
{"formula": "Ca2N2Se", "space_group": "P-1", "property": "magnetic ground state among collinear orders", "method": {"name": "r²SCAN", "program": "dft", "known_error": "On insulators without a U in our tests, it told rightly whether a magnet has a net moment or is an antiferromagnet in 124 of 135, missed measured ordered moments by 0.4 μB on average, and gave an order to 9 of 22 that really have none. Its competing phases and elements may have used one too. Put on one zero, their energies agreed within 0.13 meV per atom in nine of ten, but about one magnetic run in fifty ended in another state."}, "notes": ["The moments are spins alone, and a site's is that within a sphere whose radius is about 0.4 of its atom's shortest bond.", "A label such as N2 counts that element's sites, in the structure's order.", "Where the moments lie on non-metals, the gap in r²SCAN can be far narrower than a hybrid functional's."], "caution": "Some of these results are doubtful; see the notes after them.", "values": {"magnetic_order": "antiferromagnetic", "kind_of_order_is_decided_in_this_method": true, "net_moment_μB_per_formula_unit": 0.0, "site_moments_μB": {"N2": [0.32, -0.32], "N1": [0.27, -0.27]}, "list_of_orders": [{"order": "spins opposed in all of the N–N pairs at 3.29 Å, half at 3.42 Å, half at 6.34 Å and none at 6.39 Å", "energy_meV_per_magnetic_atom": -64}, {"order": "the ground state's order (spins opposed in all of the N–N pairs at 3.29 Å, half at 3.42 Å, half at 6.34 Å and all at 6.39 Å)", "energy_meV_per_magnetic_atom": -64}, {"order": "spins opposed in none of the N–N pairs at 3.29 Å, all at 3.42 Å, none at 6.34 Å and none at 6.39 Å", "energy_meV_per_magnetic_atom": -18.8}, {"order": "spins opposed in none of the N–N pairs at 3.29 Å, all at 3.42 Å, all at 6.34 Å and none at 6.39 Å", "energy_meV_per_magnetic_atom": -17.1}, {"order": "parallel spins", "energy_meV_per_magnetic_atom": 0}]}, "structure": {"cell": {"a": 4.012, "b": 6.845, "c": 7.146, "alpha": 78.82, "beta": 88.46, "gamma": 74.44}, "sites": [["Ca", "2i", 0.0577, 0.2789, 0.3682], ["Ca", "2i", 0.3272, 0.7374, 0.1178], ["N", "2i", 0.136, 0.4557, 0.9638], ["N", "2i", 0.4039, 0.5042, 0.4296], ["Se", "2i", 0.2886, 0.0021, 0.7418]], "relaxed_in": "r²SCAN", "starting_structure": "a calculated one from the Alexandria database"}, "ground_state": {"method": "r²SCAN", "program": "dft", "energy_above_hull_meV_per_atom": 45}, "notes_on_the_results": {"notes": ["By their coarse meshes of k-points, the list's energies can be several meV off.", "The crystal's relaxation began in space group C2/c with 10 atoms in the primitive cell, and didn't keep that symmetry.", "Spins are parallel out to 1.27 Å, and opposed in all of the N1–N1 pairs at 3.21 Å and in all of the N1–N2 pairs at 3.33 Å.", "This is the lowest state found from 14 collinear starts. The list's distances and energies, per N, are from rougher runs with fewer k-points, on one structure from earlier in the search, far from the final one. With the two compared states relaxed and with the full k-points, this state lies 32 meV per N below parallel spins. The order that is lowest in the list has no final run to set against this one, so the pattern of the opposed spins is in doubt. The list leaves out further states, from −2.6 up. In the list, the states at −18.8, −17.1 and 0 are metals."]}}